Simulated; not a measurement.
{"formula": "Ga2TiO5", "space_group": "C2/c", "property": "infrared spectrum", "method": {"name": "r²SCAN, from the harmonic vibrations at Γ and the Born charges", "program": "dft", "known_error": "In our tests of r²SCAN on 200 measured infrared and Raman lines of 41 crystals, half of the frequencies were within 1.6% and nine in ten within 7%, soft ones worst, but no intensity was compared with a measurement."}, "notes": ["By symmetry, the optical modes are 10Ag + 11Bg, seen in Raman spectra alone; and 12Au + 12Bu, seen in infrared spectra alone.", "Only a few kinds of bond are examined in naming a mode's motion, so it may also stretch others.", "The lines are at their harmonic, transverse frequencies. Stability away from Γ wasn't calculated. Intensities are areas, averaged over directions and for a mole of the formula as it's written. A relative one has the largest as 100, and is null where symmetry forbids the line. Brackets give the direction of the field that is absorbed. Only the main shares of the kinetic energy are given.", "The remaining notes are on the crystal's structure and ground state.", "The gap in r²SCAN is typically 20 to 30% too narrow, by our tests."], "caution": "Some of these results are doubtful; see the notes after them.", "structure": {"cell": {"a": 9.965, "b": 4.98, "c": 6.964, "beta": 110.38}, "sites": [["Ga", "8f", 0.1367, 0.4977, 0.2265], ["Ti", "4a", 0, 0, 0], ["O", "4e", 0, 0.8021, 0.25], ["O", "8f", 0.0855, 0.3348, 0.4497], ["O", "8f", 0.185, 0.1546, 0.1494]], "relaxed_in": "r²SCAN", "starting_structure": "a calculated one from the Alexandria database"}, "values": {"infrared_active_lines": 24, "strongest_line_cm-1": 234, "its_intensity_km_per_mol": 1197, "total_intensity_km_per_mol": 9933, "highest_polar_longitudinal_frequency_cm-1": 821, "lines": [{"frequency_cm-1": 73, "symmetry": "Bu (⊥ b)", "relative_intensity": 55, "raman_active": false, "kinetic_energy": "Ti 71%, Ga 16%"}, {"frequency_cm-1": 94, "symmetry": "Au (∥ b)", "relative_intensity": 67, "raman_active": false, "kinetic_energy": "O 45%, Ti 36%, Ga 19%"}, {"frequency_cm-1": 128, "symmetry": "Ag", "relative_intensity": null, "raman_active": true, "kinetic_energy": "Ga 87%"}, {"frequency_cm-1": 140, "symmetry": "Bg", "relative_intensity": null, "raman_active": true, "kinetic_energy": "Ga 93%"}, {"frequency_cm-1": 159, "symmetry": "Bu (⊥ b)", "relative_intensity": 18, "raman_active": false, "kinetic_energy": "O 42%, Ti 36%, Ga 22%"}, {"frequency_cm-1": 166, "symmetry": "Au (∥ b)", "relative_intensity": 0, "raman_active": false, "kinetic_energy": "Ga 81%"}, {"frequency_cm-1": 179, "symmetry": "Bu (⊥ b)", "relative_intensity": 7, "raman_active": false, "kinetic_energy": "Ga 61%, Ti 22%, O 17%"}, {"frequency_cm-1": 182, "symmetry": "Ag", "relative_intensity": null, "raman_active": true, "kinetic_energy": "Ga 93%"}, {"frequency_cm-1": 195, "symmetry": "Au (∥ b)", "relative_intensity": 54, "raman_active": false, "kinetic_energy": "O 50%, Ga 45%"}, {"frequency_cm-1": 196, "symmetry": "Bg", "relative_intensity": null, "raman_active": true, "kinetic_energy": "O 73%, Ga 27%"}, {"frequency_cm-1": 234, "symmetry": "Bu (⊥ b)", "relative_intensity": 100, "raman_active": false, "kinetic_energy": "O 69%, Ga 28%"}, {"frequency_cm-1": 243, "symmetry": "Au (∥ b)", "relative_intensity": 32, "raman_active": false, "kinetic_energy": "O 78%"}, {"frequency_cm-1": 258, "symmetry": "Ag", "relative_intensity": null, "raman_active": true, "kinetic_energy": "Ga 80%, O 20%"}, {"frequency_cm-1": 260, "symmetry": "Bg", "relative_intensity": null, "raman_active": true, "kinetic_energy": "Ga 87%"}, {"frequency_cm-1": 277, "symmetry": "Bg", "relative_intensity": null, "raman_active": true, "kinetic_energy": "Ga 63%, O 37%"}, {"frequency_cm-1": 301, "symmetry": "Bu (⊥ b)", "relative_intensity": 11, "raman_active": false, "kinetic_energy": "Ti 53%, O 38%"}, {"frequency_cm-1": 319, "symmetry": "Ag", "relative_intensity": null, "raman_active": true, "kinetic_energy": "O 95%"}, {"frequency_cm-1": 328, "symmetry": "Bu (⊥ b)", "relative_intensity": 28, "raman_active": false, "kinetic_energy": "O 87%"}, {"frequency_cm-1": 329, "symmetry": "Au (∥ b)", "relative_intensity": 1, "raman_active": false, "kinetic_energy": "Ti 57%, O 32%"}, {"frequency_cm-1": 351, "symmetry": "Au (∥ b)", "relative_intensity": 30, "raman_active": false, "kinetic_energy": "O 44%, Ti 32%, Ga 25%"}, {"frequency_cm-1": 356, "symmetry": "Ag", "relative_intensity": null, "raman_active": true, "kinetic_energy": "O 87%"}, {"frequency_cm-1": 366, "symmetry": "Bg", "relative_intensity": null, "raman_active": true, "kinetic_energy": "O 92%"}, {"frequency_cm-1": 386, "symmetry": "Bu (⊥ b)", "relative_intensity": 42, "raman_active": false, "kinetic_energy": "Ti 65%, Ga 21%"}, {"frequency_cm-1": 390, "symmetry": "Bu (⊥ b)", "relative_intensity": 93, "raman_active": false, "kinetic_energy": "O 84%", "motion": "stretches Ga–O and Ti–O"}, {"frequency_cm-1": 396, "symmetry": "Au (∥ b)", "relative_intensity": 48, "raman_active": false, "kinetic_energy": "Ti 59%, O 29%"}, {"frequency_cm-1": 400, "symmetry": "Bg", "relative_intensity": null, "raman_active": true, "kinetic_energy": "O 91%", "motion": "stretches Ga–O"}, {"frequency_cm-1": 411, "symmetry": "Au (∥ b)", "relative_intensity": 36, "raman_active": false, "kinetic_energy": "O 50%, Ti 30%, Ga 20%"}, {"frequency_cm-1": 426, "symmetry": "Ag", "relative_intensity": null, "raman_active": true, "kinetic_energy": "O 89%"}, {"frequency_cm-1": 428, "symmetry": "Bu (⊥ b)", "relative_intensity": 89, "raman_active": false, "kinetic_energy": "O 86%", "motion": "stretches Ga–O and Ti–O"}, {"frequency_cm-1": 433, "symmetry": "Au (∥ b)", "relative_intensity": 15, "raman_active": false, "kinetic_energy": "O 66%, Ga 20%", "motion": "stretches Ga–O"}, {"frequency_cm-1": 465, "symmetry": "Bg", "relative_intensity": null, "raman_active": true, "kinetic_energy": "O 99%", "motion": "stretches Ga–O"}, {"frequency_cm-1": 492, "symmetry": "Ag", "relative_intensity": null, "raman_active": true, "kinetic_energy": "O 95%", "motion": "stretches Ga–O"}, {"frequency_cm-1": 525, "symmetry": "Bu (⊥ b)", "relative_intensity": 16, "raman_active": false, "kinetic_energy": "O 97%", "motion": "stretches Ti–O and Ga–O"}, {"frequency_cm-1": 539, "symmetry": "Bg", "relative_intensity": null, "raman_active": true, "kinetic_energy": "O 99%", "motion": "stretches Ti–O"}, {"frequency_cm-1": 545, "symmetry": "Au (∥ b)", "relative_intensity": 0, "raman_active": false, "kinetic_energy": "O 88%", "motion": "stretches Ti–O"}, {"frequency_cm-1": 564, "symmetry": "Ag", "relative_intensity": null, "raman_active": true, "kinetic_energy": "O 98%", "motion": "stretches Ga–O"}, {"frequency_cm-1": 572, "symmetry": "Bg", "relative_intensity": null, "raman_active": true, "kinetic_energy": "O 96%", "motion": "stretches Ga–O and Ti–O"}, {"frequency_cm-1": 587, "symmetry": "Bu (⊥ b)", "relative_intensity": 40, "raman_active": false, "kinetic_energy": "O 97%", "motion": "stretches Ga–O and Ti–O"}, {"frequency_cm-1": 620, "symmetry": "Au (∥ b)", "relative_intensity": 17, "raman_active": false, "kinetic_energy": "O 91%", "motion": "stretches Ga–O"}, {"frequency_cm-1": 629, "symmetry": "Ag", "relative_intensity": null, "raman_active": true, "kinetic_energy": "O 97%", "motion": "stretches Ga–O"}, {"frequency_cm-1": 651, "symmetry": "Bg", "relative_intensity": null, "raman_active": true, "kinetic_energy": "O 97%", "motion": "stretches Ga–O"}, {"frequency_cm-1": 701, "symmetry": "Bu (⊥ b)", "relative_intensity": 28, "raman_active": false, "kinetic_energy": "O 97%", "motion": "stretches Ga–O"}, {"frequency_cm-1": 711, "symmetry": "Au (∥ b)", "relative_intensity": 2, "raman_active": false, "kinetic_energy": "O 90%", "motion": "stretches Ga–O and Ti–O"}, {"frequency_cm-1": 732, "symmetry": "Ag", "relative_intensity": null, "raman_active": true, "kinetic_energy": "O 98%", "motion": "stretches Ga–O and Ti–O"}, {"frequency_cm-1": 769, "symmetry": "Bg", "relative_intensity": null, "raman_active": true, "kinetic_energy": "O 97%", "motion": "stretches Ga–O and Ti–O"}]}, "ground_state": {"method": "r²SCAN", "program": "dft", "energy_above_hull_meV_per_atom": 64, "magnetic_order": "none"}, "notes_on_the_results": {"notes": ["The second strongest line, at 390 cm⁻¹, is 93% as strong as the strongest, so a small error could make them change places.", "The Born charges, as means over directions and each element's atoms, are 3.49 for Ga, 5.80 for Ti and −2.56 for O. A line's dipole needn't follow from the mean Born charges, since their principal values run from −4.10 to −1.35 for O.", "The remaining notes are on the crystal's structure and ground state.", "Another structure of this formula, one from the Materials Project in space group P2_1, lies 24 meV per atom below the crystal."]}, "run_times": {"this_property": ["r²SCAN DFPT Γ-point phonons, permittivity and Born charges with their ground state (16 atoms, 72 k-points, further k-points of its own for the field's response): 39 s on 16 vCPUs (Intel Xeon).", "r²SCAN DFPT Γ-point phonons with their ground state (16 atoms, 240 k-points): 88 s on 16 vCPUs (Intel Xeon).", "Together these used 34 vCPU-minutes."]}}